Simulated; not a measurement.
{"formula": "CaYGa", "space_group": "P6_3/mmc", "property": "Bader charges", "method": {"name": "r²SCAN, with Bader's analysis of the density", "program": "our DFT code", "known_error": "In our tests on over 100 crystals, our DFT code's and VASP's mean charges of an element differed by 0.01 e in the median, and by about 0.3 e at most, in perchlorates, where our DFT code's match a calculation with all the electrons."}, "notes": ["A Bader charge is not an oxidation state: in a salt it's usually smaller, and in an alloy it also counts how the atoms share the space.", "Our own script averages the atoms' charges, and gives any maximum of the density on a bond between two like atoms of a non-metal or metalloid to those atoms.", "Electrons between the atoms, as in an electride, count as an atom's unless the density has a maximum there."], "values": {"mean_charges_e": {"Ca": 1.2, "Y": 1.34, "Ga": -2.53}, "mean_basin_volumes_Å3": {"Ca": 15.7, "Y": 20.2, "Ga": 42.2}}, "structure": {"cell": {"a": 5.173, "c": 6.741}, "sites": [["Ca", "2a", 0, 0, 0], ["Y", "2c", "1/3", "2/3", 0.25], ["Ga", "2d", "1/3", "2/3", 0.75]], "relaxed_in": "r²SCAN", "starting_structure": "a calculated one from the Alexandria database"}, "ground_state": {"method": "r²SCAN", "program": "our DFT code", "energy_above_hull_meV_per_atom": 34, "magnetic_order": "none"}, "notes_on_the_results": {"notes": ["The remaining notes are on the crystal's structure and ground state.", "Another structure of this formula, one from Alexandria in space group Pnma, lies 13 meV per atom below the crystal."]}, "run_times": {"this_property": ["Our DFT code, r²SCAN single point with Bader charges (6 atoms, 800 k-points): 12 s on 4 vCPUs (AMD EPYC)."]}}